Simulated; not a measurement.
{"formula": "Ba2SrIn2As4", "space_group": "C2/m", "property": "quasiparticle band gap", "method": {"name": "G₀W₀ from r²SCAN, without phonons or spin–orbit coupling, but for the values that name the coupling", "program": "dft", "known_error": "In our tests on 16 semiconductors with heavy atoms, none an oxide, G₀W₀ from r²SCAN missed the measured band gap by 0.2 eV on average without spin–orbit coupling, and by 0.13 with it."}, "notes": ["For the gap with spin–orbit coupling, each band edge is moved as the coupling moves it in r²SCAN.", "The DFT code gives the quasiparticle levels, and our own scripts extrapolate them in plane waves and k-points and interpolate them onto a denser mesh of k-points.", "Coordinates of k are in the reciprocal axes of the conventional cell."], "values": {"band_gap_eV": 0.85, "gap_type": "indirect", "valence_top_at": "near k = (1, 0.09, 0)", "conduction_bottom_at": "zone-boundary point k = (1, 0, −0.5)", "least_direct_gap_eV": 0.93, "least_direct_gap_at": "zone-boundary point k = (1, 0, 0)", "numerical_error_eV": 0.07, "quasiparticle_weight_at_valence_top": 0.75, "quasiparticle_weight_at_conduction_bottom": 0.77, "gap_between_the_same_states_in_r²SCAN_eV": 0.47, "gap_between_the_same_states_with_bare_exchange_eV": 4.9, "band_gap_with_spin_orbit_eV": 0.85, "least_direct_gap_with_spin_orbit_eV": 0.92}, "structure": {"cell": {"a": 16.618, "b": 4.342, "c": 7.875, "beta": 109.09}, "sites": [["Ba", "4i", 0.1242, 0, 0.5487], ["Sr", "2a", 0, 0, 0], ["In", "4i", 0.332, 0, 0.0136], ["As", "4i", 0.214, 0, 0.2047], ["As", "4i", 0.4771, 0, 0.2695]], "relaxed_in": "r²SCAN+rVV10", "starting_structure": "a calculated one from the Alexandria database"}, "ground_state": {"method": "r²SCAN+rVV10", "program": "dft", "energy_above_hull_meV_per_atom": 14, "band_gap_eV": 0.46, "magnetic_order": "none"}, "notes_on_the_results": {"notes": ["G₀W₀ starts from r²SCAN without rVV10, whose gap on this structure is 0.47 eV.", "On 48 k-points, with the screening and the empty bands cut off at 100 eV, G₀W₀'s gap is an unconverged 0.79 eV. Extrapolating the mesh, from 30 and 48 points, changes that by +0.02 eV. Extrapolating the basis, by runs with harder PAW files and cutoffs of up to 260 eV on a coarser mesh, and by a remainder that is fitted to higher cutoffs in small cells, changes it by +0.04 eV. An edge lies between the mesh's points, where the correction is interpolated. The numerical error is about ±0.07 eV, mostly from the basis.", "Spin–orbit coupling changes r²SCAN's gap by under 0.02 eV."]}, "run_times": {"this_property": ["G₀W₀@r²SCAN quasiparticle energies with their ground state, 3 runs (9 atoms): from 36 s (30 k-points, 668 bands, 100 eV screening cutoff) to 75 s (3 k-points, 2,622 bands, 260 eV screening cutoff) on 16 vCPUs (Intel Xeon), summing to 2.7 min.", "G₀W₀@r²SCAN quasiparticle energies with their ground state, 3 runs (9 atoms, 3 k-points): from 24 s (668 bands, 100 eV screening cutoff) to 77 s (1,358 bands, 165 eV screening cutoff) on 4 vCPUs (Intel Xeon), summing to 2.3 min.", "r²SCAN+rVV10 single point with band energies, 2 runs (9 atoms, 96 k-points): 15 s (bands at 2 k-points) and 18 s (bands at 24 k-points) on 4 vCPUs (Intel Xeon).", "r²SCAN single point, 2 runs (9 atoms): 8 s (36 k-points) and 23 s (160 k-points) on 4 vCPUs (AMD EPYC).", "r²SCAN single point with band energies (9 atoms, 96 k-points, bands at 141 k-points): 12 s on 16 vCPUs (AMD EPYC).", "r²SCAN single point with band energies, 2 runs (9 atoms, 96 k-points): 15 s (bands at 15 k-points) and 21 s (bands at 30 k-points) on 4 vCPUs (AMD EPYC).", "r²SCAN+SOC single point with band energies (9 atoms, 60 k-points, with a search for the band edges over many further k-points): 8 s on 16 vCPUs (AMD EPYC).", "r²SCAN single point with band energies (9 atoms, 96 k-points, bands at 2 k-points): 25 s on 4 vCPUs (Intel Xeon).", "Together these used 67 vCPU-minutes."]}}